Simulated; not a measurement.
{"formula": "Sr4ZnRe2O12", "space_group": "R-3m", "property": "elastic stiffness", "method": {"name": "r²SCAN, from the stresses under small strains with the atoms relaxed, at 0 K", "program": "dft", "known_error": "In our tests of r²SCAN on semiconductors and insulators without moments, the bulk modulus was typically 6% from the measured one (167 crystals), and the shear modulus 4%, mostly too high (57)."}, "notes": ["The values leave out spin–orbit coupling.", "The remaining notes are on the crystal's structure and ground state.", "The gap of an oxide of Zn, Cd, In or tetravalent Sn in r²SCAN is often half the real one."], "caution": "Some of these results are doubtful; see the notes after them.", "values": {"bulk_modulus_GPa": null, "shear_modulus_GPa": null, "young_modulus_GPa": null, "poisson_ratio": null, "elastically_stable": null, "elastic_constants_GPa": null, "density_g_per_cm3": 6.83}, "structure": {"cell": {"a": 5.545, "c": 26.838}, "sites": [["Sr", "6c", 0, 0, 0.1318], ["Sr", "6c", 0, 0, 0.2922], ["Zn", "3a", 0, 0, 0], ["Re", "6c", 0, 0, 0.4213], ["O", "18h", 0.1582, 0.8418, 0.6227], ["O", "18h", 0.1622, 0.8378, 0.4566]], "relaxed_in": "r²SCAN", "starting_structure": "a calculated one from the Materials Cloud three-dimensional crystals database, as copied in the data set Massive Atomic Diversity"}, "ground_state": {"method": "r²SCAN", "program": "dft", "energy_above_hull_meV_per_atom": 7, "magnetic_order": "none"}, "notes_on_the_results": {"notes": ["A strain of about 1% moves atoms by up to 0.36 Å, too far for the stresses to be taken as linear in it, so there are no reliable elastic constants. The crystal is very soft along that motion, or unstable. Atoms of the site O1, counting that element's sites in the structure's order, move furthest, one of them roughly along [2−2−1], under the strain ε₁ = +0.3%, ε₂ = +0.8%, ε₆ = +0.9% (x along a and y in the plane of a and b).", "A linear fit to the stresses all the same gives, in GPa, C₁₁ = 212, C₁₂ = 81.8, C₁₃ = 75.1, C₃₃ = 225, C₄₄ = −22.5, C₁₄ = 8.6 (atoms relaxed under strains of about 1%, x along a and y in the plane of a and b). By those the crystal would be mechanically unstable. These numbers may be far off, and don't count as results."]}, "run_times": {"this_property": ["r²SCAN relaxation in a fixed cell for the elastic constants, 4 runs (19 atoms, 108 k-points): from 23 s (8 steps) to 26 s (10 steps) on 16 vCPUs (AMD EPYC), summing to 98 s."]}}